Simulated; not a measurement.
{"formula": "Cs3NpF7", "space_group": "Cm", "property": "magnetic ordering temperature, exchange couplings and magnons", "method": {"name": "r²SCAN+U (U = 1 eV on Np) fit to collinear orders' energies, with a classical Monte Carlo", "program": "The DFT code and UppASD 6.0.2", "known_error": "Our tests had too few crystals with such spins to give its error."}, "notes": ["These values belong to the calculated collinear order, which may well not be the real one, and another order would have others.", "The couplings are from the energies of collinear orders, with the relaxed crystal held. 10 runs were made, in cells of up to 22 atoms. The k-meshes have 18 to 27 points.", "The remaining notes are on the crystal's structure and ground state.", "The ground state's moments on neptunium are the spins alone, without the orbital moments that spin–orbit coupling brings. The real moments on neptunium, and their order, may be quite different, or they may vanish.", "With spin–orbit coupling a gap in r²SCAN+U is usually too narrow, so it needn't be nearer the real one than the gap without.", "r²SCAN+U can choose the wrong magnetic order, or give one to a crystal that really has none."], "caution": "The crystal's structure or ground state is in some doubt; see the notes after the results.", "structure": {"cell": {"a": 9.467, "b": 8.974, "c": 7.666, "beta": 124.29}, "sites": [["Cs", "2a", 0, 0, 0], ["Cs", "4b", 0.0001, 0.2611, 0.5079], ["Np", "2a", 0.4579, 0, 0.977], ["F", "2a", 0.1629, 0, 0.7691], ["F", "2a", 0.367, 0, 0.1906], ["F", "2a", 0.6271, 0, 0.8624], ["F", "4b", 0.1262, 0.3291, 0.2117], ["F", "4b", 0.3707, 0.2058, 0.777]], "relaxed_in": "r²SCAN+U (U = 1 eV on Np)", "starting_structure": "a calculated one from the Alexandria database"}, "values": {"curie_temperature_K": null}, "ground_state": {"method": "r²SCAN+U", "program": "dft", "energy_above_hull_meV_per_atom": 0, "magnetic_order": "ferromagnetic", "kind_of_order_is_decided_in_this_method": false}, "notes_on_the_results": {"notes": ["Because of the f moments of Np, none of the figures below is given as a value.", "They are fitted to E = −Σ J e·e over pairs of unit vectors, so a positive J favours parallel spins. There are 5 couplings, out to 9.0 Å, which take in those of longer bonds. They have as many terms as there are energies, so nothing tests the fit. The spins are Np 3.0 μB, by the orders' net moments. Spin–orbit coupling is left out, and the functional describes the f moments of Np badly, so what follows may be far from the truth.", "No coupling reaches 0.01 meV, so its spins are as good as free, and there are no values.", "The remaining notes are on the crystal's structure and ground state.", "The magnetic order is undecided, since the lowest states are too close to rank with confidence."]}, "run_times": {"this_property": ["r²SCAN+U single point, 4 runs (22 atoms, 18 k-points, spin-polarised): 52 to 84 s each on 4 vCPUs, summing to 4.8 min.", "r²SCAN+U single point, 6 runs (22 atoms, spin-polarised): from 16 s (18 k-points) to 73 s (24 k-points) on 16 vCPUs, summing to 3.7 min.", "Together these used 79 vCPU-minutes."]}}